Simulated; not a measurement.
{"formula": "Sc2CoPdC", "space_group": "P4/mmm", "property": "magnetic ground state among collinear orders", "method": {"name": "r²SCAN", "program": "dft", "known_error": "On metals of V to Ni other than oxides and halides in our tests, it told rightly whether a magnet has a net moment or is an antiferromagnet in 82 of 96, made strong magnets' net moments 14% too large on average, and gave moments to 13 of 22 that have no magnetic order. Its competing phases and elements may have used any of our builds. Put on one zero, their energies agreed within 0.13 meV per atom in nine of ten, but about one magnetic run in fifty ended in another state."}, "notes": ["The moments are spins alone, and a site's is that within a sphere whose radius is about 0.4 of its atom's shortest bond.", "r²SCAN puts the magnetic metals Cr, Fe and Co too low in energy beside many of their compounds, so one that has been made can seem unstable, most of all where that element is among its competing phases.", "Plain r²SCAN's moments in the antiferromagnetic metals that we tested were about right where the measured ones are large, but 1 to 2 μB too high where those are about 2 μB or less. Plain r²SCAN also gives moments, small or large, to many metals that have no magnetic order."], "caution": "Some of these results are doubtful; see the notes after them.", "values": {"magnetic_order": "antiferromagnetic", "kind_of_order_is_decided_in_this_method": true, "net_moment_μB_per_formula_unit": 0.0, "site_moments_μB": {"Co": [1.02, -1.02]}, "list_of_orders": [{"order": "the ground state's order (spins opposed in all of the Co–Co pairs at 3.55 Å, none at 4.57 Å and none at 6.47 Å)", "energy_meV_per_magnetic_atom": -45}, {"order": "spins opposed in all of the Co–Co pairs at 3.55 Å, all at 4.57 Å and none at 6.47 Å", "energy_meV_per_magnetic_atom": -38}, {"order": "spins opposed in all of the Co–Co pairs at 3.55 Å, 1/4 at 4.57 Å and half at 6.47 Å", "energy_meV_per_magnetic_atom": -37}, {"order": "spins opposed in all of the Co–Co pairs at 3.55 Å, half at 4.57 Å and half at 6.47 Å", "energy_meV_per_magnetic_atom": -37}, {"order": "parallel spins (0.5 μB on Co)", "energy_meV_per_magnetic_atom": 0}]}, "structure": {"cell": {"a": 4.576, "c": 3.565}, "sites": [["Sc", "2e", 0, 0.5, 0.5], ["Co", "1a", 0, 0, 0], ["Pd", "1c", 0.5, 0.5, 0], ["C", "1b", 0, 0, 0.5]], "relaxed_in": "r²SCAN", "starting_structure": "a calculated one from the Alexandria database"}, "ground_state": {"method": "r²SCAN", "program": "dft", "energy_above_hull_meV_per_atom": 26}, "notes_on_the_results": {"notes": ["By their coarse meshes of k-points, the list's energies can be several meV off.", "Spins are opposed in all of the Co–Co pairs at 3.57 Å and in none at 4.58 Å. The spins form alternating (001) layers, 3.6 Å apart.", "This is the lowest state found from 12 collinear starts. The list's distances and energies, per Co, are from rougher runs with fewer k-points, on the structure relaxed from parallel spins. With the two compared states relaxed and with the full k-points, this state lies 41 meV per Co below parallel spins. The list leaves out further states, from −35 up."]}}